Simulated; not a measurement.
{"material": "amorphous SiO₂/largely crystalline HfO₂ with an oxide layer of 50% In and 50% U", "family": "dipole layers between amorphous silica and largely crystalline hafnia", "design": {"dopant": "U", "codopant": "In", "share": 50}, "added_cations_1e14_per_cm2": {"In": 3.63, "U": 3.63}, "method": "Learned potentials made this structure. NEP89 quenched the two films, and PET-MAD relaxed them, and then, with every mass set to 25 u, melted the middle of the stack at 5000 K, held it at 3200 K for 4.5 ps, cooled it to 1400 K in 9 ps and then to 100 K, and relaxed it. r²SCAN at 500 eV (PAW, Γ point, dipole correction) then relaxed it for up to 12 steps, towards 0.12 eV/Å. Atoms tagged 0 stayed where the potentials put them, and those tagged 2 moved as one body. The undoped stacks' and crystalline oxides' values were calculated beforehand in the DFT code, with the same PAW files. A threshold shift is the vacuum step of a blank, which is the same stack with a layer of HfO₂, less this stack's.", "check_against_measurements": "This method missed its check: for six elements, differences between mean shifts were 0.32 V off, where 0.25 was allowed and predicting no change gives 0.44. That supports a large change's direction, and not its size. The other quantities are unchecked. No measured shift was compared for In. No measured shift was compared for U.", "limits": "There is no silicon channel, gate metal or fixed charge, and the layer was put at the interface by hand. The potentials have no explicit long-range electrostatics. PET-MAD's energies favour large dipoles more than r²SCAN's do, so it probably exaggerates differences between layers. The slab's free faces can set its gap. The melt's height is fixed by an assumed volume for each oxide, which the added thickness mostly repeats.", "note": "This is one small glass. Its step scatters from glass to glass by 0.6 to 1.2 V, depending on the layer, so only the mean of many is a prediction. A state's shares are as the DFT code divides it among the atoms, and another division would give other shares.", "zero_of_the_shifts": "The blank only adds HfO₂ to HfO₂, which should shift nothing, yet its vacuum step lies 0.26 ± 0.05 V from that of the stack with no layer, for an unknown cause. So the zero of these shifts is unsure by about that much, and those from the blank were mostly more negative than the measured ones. This layer's mean shift is negative from the blank and positive from the stack with no layer, so the calculation doesn't show which way it moves a threshold.", "threshold_shift_of_all_cells_V": {"mean": -0.14, "standard_error": 0.062, "cells": 125, "mean_from_the_stack_with_no_layer": 0.115}, "r2SCAN": {"vacuum_step_hafnia_less_silica_eV": 0.11, "slab_gap_eV": 0.283, "highest_filled_state_shares": {"O": 0.95, "Si": 0.0, "Hf": 0.05, "In": 0.0, "U": 0.0}, "lowest_empty_state_shares": {"O": 0.09, "Si": 0.0, "Hf": 0.0, "In": 0.0, "U": 0.9}, "threshold_shift_V": -1.401, "largest_force_left_eV_per_angstrom": 0.095, "dopants": {"In": {"effective_coordination_number": 4.71, "oxygen_bond_angstrom": 2.13, "share_of_its_oxygens_on_Si": 0.55, "share_of_its_oxygens_on_Hf": 0.3}, "U": {"effective_coordination_number": 3.57, "oxygen_bond_angstrom": 1.94, "share_of_its_oxygens_on_Si": 0.28, "share_of_its_oxygens_on_Hf": 0.28}}, "Si_O_Si_bridges": 40, "oxygens_on_one_Si": 16, "O_O_bonds": 0}, "structure_from_the_learned_potentials": {"cell_angstrom": [10.5, 10.5, 30.0], "elements": "O Si O Si O O O Si Si Si Si O O O O O O O Si O O O O O O O O Si Si O O O Si Si Si Si O O O O O Si O Si Si O O Si O O O Si Si Si O O Si O O O O O O O O O O Si Si O O Si O O O Hf Hf O O O O Hf Hf O O Hf O O O Hf Hf O Hf O O O O O O Hf Hf Hf O Hf Hf O O O O O O O O O Hf Hf Hf O O O O Hf Hf O O O Hf O O Hf O Hf Hf O Hf O O O O Hf O O O O In In U O In O O O O O O O O O O O U O U U O O In O O O", "tags": "00011100100010000111001100100010110000110000111000011111110011111011111012211122112222122111112111222211121111111112222122222211112121212212222211111111111111111111111111", "positions_angstrom": [[5.39, 8.342, 5.96], [2.246, 3.444, 6.044], [2.34, 6.485, 8.028], [3.569, 9.022, 10.94], [8.94, 5.42, 10.679], [1.052, 5.614, 19.294], [1.194, 2.421, 5.326], [0.856, 8.887, 6.543], [7.721, 4.457, 10.2], [4.861, 2.137, 6.659], [2.404, 6.354, 6.399], [0.125, 1.775, 7.652], [9.725, 9.315, 10.511], [1.341, 10.381, 6.105], [5.27, 7.155, 8.276], [6.27, 3.005, 6.671], [5.158, 4.375, 8.519], [3.629, 3.519, 10.496], [2.052, 0.967, 11.082], [7.006, 9.745, 14.726], [3.773, 2.955, 5.752], [7.704, 4.504, 8.554], [9.13, 9.772, 13.067], [5.198, 6.349, 13.324], [3.962, 6.274, 6.03], [1.108, 8.76, 8.14], [2.479, 7.993, 10.298], [6.443, 4.4, 7.523], [5.823, 9.786, 6.574], [7.312, 9.922, 5.985], [7.598, 0.329, 10.391], [1.628, 7.661, 5.804], [3.944, 5.554, 13.913], [7.048, 1.692, 11.043], [0.986, 2.712, 8.632], [5.941, 8.342, 9.131], [6.418, 5.698, 6.531], [5.719, 9.681, 8.203], [3.174, 0.018, 10.415], [0.471, 7.995, 12.558], [4.353, 1.982, 8.21], [0.433, 1.247, 6.148], [5.031, 0.62, 6.1], [8.786, 10.09, 6.538], [10.337, 9.35, 12.03], [5.034, 8.587, 10.425], [2.738, 6.451, 14.578], [1.553, 7.498, 9.042], [9.752, 8.802, 6.275], [9.444, 0.815, 5.686], [1.853, 4.984, 5.709], [3.673, 3.33, 12.124], [0.02, 5.175, 10.322], [1.629, 2.574, 16.505], [1.008, 0.045, 11.94], [5.066, 3.225, 12.856], [8.431, 9.046, 14.379], [5.776, 2.214, 10.213], [0.121, 3.906, 9.279], [8.699, 10.322, 8.153], [7.525, 8.313, 9.473], [6.506, 5.238, 10.936], [4.318, 0.177, 17.138], [0.37, 6.595, 9.622], [1.438, 1.817, 9.892], [2.088, 3.343, 7.643], [0.754, 4.917, 11.706], [8.426, 9.693, 9.617], [4.698, 3.056, 9.37], [8.045, 2.975, 10.847], [6.707, 1.235, 12.57], [5.295, 6.881, 6.674], [1.73, 1.014, 16.989], [7.811, 0.434, 24.669], [7.483, 9.184, 22.856], [5.411, 5.699, 20.43], [6.75, 4.199, 17.805], [1.086, 7.804, 21.05], [10.252, 0.439, 24.618], [4.954, 9.19, 22.66], [9.076, 7.478, 20.099], [2.039, 3.803, 19.582], [1.12, 3.934, 23.145], [2.56, 3.932, 24.671], [5.001, 7.438, 24.618], [8.956, 5.684, 24.245], [10.484, 5.862, 15.063], [7.811, 3.934, 24.674], [2.233, 2.184, 22.857], [9.925, 2.146, 20.581], [3.428, 5.404, 16.753], [3.256, 1.872, 19.619], [2.122, 7.525, 19.449], [5.719, 0.472, 20.939], [2.561, 0.433, 24.671], [8.312, 7.442, 14.212], [0.706, 2.226, 18.995], [0.99, 0.359, 20.895], [7.483, 2.185, 22.858], [3.705, 5.683, 24.246], [3.706, 9.182, 24.245], [6.37, 3.935, 23.146], [8.111, 0.741, 17.287], [9.275, 5.618, 19.384], [9.979, 9.158, 20.549], [2.233, 9.184, 22.856], [3.849, 4.253, 20.284], [6.196, 7.497, 21.048], [0.774, 9.082, 18.634], [9.007, 3.847, 20.225], [7.868, 4.838, 13.414], [6.215, 3.898, 21.076], [7.124, 5.594, 19.211], [4.315, 0.424, 14.4], [5.043, 2.36, 20.479], [1.119, 0.434, 23.146], [8.957, 2.184, 24.246], [10.252, 3.939, 24.615], [10.206, 2.191, 22.661], [8.967, 0.379, 20.342], [7.811, 7.434, 24.67], [1.12, 7.434, 23.143], [8.956, 9.184, 24.245], [2.56, 7.432, 24.669], [10.204, 9.193, 22.659], [10.204, 5.693, 22.66], [5.099, 9.09, 20.389], [2.5, 2.505, 15.121], [0.994, 3.583, 21.144], [9.131, 4.4, 15.602], [2.233, 5.682, 22.856], [1.945, 0.458, 19.088], [6.37, 7.434, 23.145], [3.218, 9.454, 19.659], [6.37, 0.433, 23.144], [7.082, 4.44, 15.839], [7.483, 5.683, 22.859], [10.252, 7.439, 24.616], [6.119, 9.462, 18.679], [3.706, 2.183, 24.247], [4.955, 2.19, 22.662], [5.001, 3.938, 24.618], [5.001, 0.435, 24.617], [4.954, 5.692, 22.661], [5.73, 9.907, 13.069], [6.574, 2.939, 14.198], [2.478, 0.493, 14.507], [3.06, 4.69, 12.818], [9.455, 1.104, 15.766], [4.409, 4.705, 15.212], [9.442, 9.381, 15.641], [4.944, 5.204, 17.93], [2.331, 7.02, 17.346], [2.343, 3.802, 17.361], [9.825, 6.981, 17.49], [2.717, 1.933, 12.281], [0.644, 0.712, 14.481], [6.809, 8.223, 12.201], [3.972, 7.068, 19.931], [6.065, 1.89, 15.92], [7.228, 6.429, 12.623], [1.695, 8.963, 15.46], [6.147, 0.459, 17.274], [0.497, 7.908, 16.447], [6.076, 2.481, 18.67], [3.777, 9.192, 12.545], [1.066, 6.161, 13.269], [0.082, 2.947, 16.207], [8.621, 2.628, 14.651], [8.856, 4.549, 17.59]]}, "structure_after_r2SCAN": {"cell_angstrom": [10.5, 10.5, 30.0], "elements": "O Si O Si O O O Si Si Si Si O O O O O O O Si O O O O O O O O Si Si O O O Si Si Si Si O O O O O Si O Si Si O O Si O O O Si Si Si O O Si O O O O O O O O O O Si Si O O Si O O O Hf Hf O O O O Hf Hf O O Hf O O O Hf Hf O Hf O O O O O O Hf Hf Hf O Hf Hf O O O O O O O O O Hf Hf Hf O O O O Hf Hf O O O Hf O O Hf O Hf Hf O Hf O O O O Hf O O O O In In U O In O O O O O O O O O O O U O U U O O In O O O", "tags": "00011100100010000111001100100010110000110000111000011111110011111011111012211122112222122111112111222211121111111112222122222211112121212212222211111111111111111111111111", "positions_angstrom": [[5.39, 8.342, 5.96], [2.246, 3.444, 6.044], [2.34, 6.485, 8.028], [3.572, 9.025, 10.917], [8.94, 5.42, 10.65], [1.046, 5.582, 19.185], [1.194, 2.421, 5.326], [0.856, 8.887, 6.543], [7.723, 4.446, 10.196], [4.861, 2.137, 6.659], [2.404, 6.354, 6.399], [0.125, 1.775, 7.652], [9.736, 9.27, 10.48], [1.341, 10.381, 6.105], [5.27, 7.155, 8.276], [6.27, 3.005, 6.671], [5.158, 4.375, 8.519], [3.585, 3.487, 10.423], [2.055, 0.936, 11.041], [7.013, 9.724, 14.684], [3.773, 2.955, 5.752], [7.704, 4.504, 8.554], [9.139, 9.729, 13.013], [5.283, 6.274, 13.235], [3.962, 6.274, 6.03], [1.108, 8.76, 8.14], [2.484, 7.988, 10.292], [6.443, 4.4, 7.523], [5.823, 9.786, 6.574], [7.312, 9.922, 5.985], [7.631, 0.338, 10.402], [1.628, 7.661, 5.804], [4.046, 5.436, 13.79], [7.033, 1.685, 11.057], [0.986, 2.712, 8.632], [5.941, 8.342, 9.131], [6.418, 5.698, 6.531], [5.719, 9.681, 8.203], [3.185, 0.009, 10.36], [0.517, 7.973, 12.533], [4.353, 1.982, 8.21], [0.433, 1.247, 6.148], [5.031, 0.62, 6.1], [8.786, 10.09, 6.538], [10.355, 9.314, 11.996], [5.037, 8.578, 10.423], [2.893, 6.35, 14.539], [1.553, 7.498, 9.042], [9.752, 8.802, 6.275], [9.444, 0.815, 5.686], [1.853, 4.984, 5.709], [3.65, 3.296, 12.042], [0.022, 5.177, 10.313], [1.582, 2.539, 16.439], [1.028, -0.002, 11.89], [5.068, 3.22, 12.729], [8.438, 9.032, 14.339], [5.784, 2.202, 10.186], [0.121, 3.906, 9.279], [8.699, 10.322, 8.153], [7.523, 8.316, 9.47], [6.51, 5.263, 10.896], [4.235, 0.436, 17.528], [0.366, 6.597, 9.612], [1.417, 1.801, 9.881], [2.088, 3.343, 7.643], [0.74, 4.931, 11.703], [8.431, 9.693, 9.618], [4.707, 3.048, 9.354], [8.025, 2.976, 10.867], [6.64, 1.219, 12.562], [5.295, 6.881, 6.674], [1.748, 0.948, 16.806], [7.892, 0.405, 24.561], [7.564, 9.155, 22.748], [5.468, 5.682, 20.406], [6.733, 4.229, 17.693], [1.172, 7.781, 20.926], [10.333, 0.41, 24.51], [5.036, 9.161, 22.551], [9.161, 7.443, 20.018], [2.1, 3.79, 19.456], [1.202, 3.905, 23.036], [2.641, 3.904, 24.563], [5.083, 7.41, 24.51], [9.038, 5.655, 24.136], [10.577, 5.863, 15.049], [7.892, 3.905, 24.565], [2.315, 2.155, 22.748], [10.04, 2.09, 20.456], [3.416, 5.353, 16.525], [3.27, 1.891, 19.619], [2.196, 7.474, 19.343], [5.764, 0.446, 20.779], [2.642, 0.404, 24.562], [8.352, 7.42, 14.178], [0.8, 2.2, 18.804], [1.077, 0.322, 20.712], [7.564, 2.156, 22.749], [3.787, 5.654, 24.137], [3.788, 9.153, 24.136], [6.452, 3.906, 23.038], [8.06, 0.74, 17.232], [9.32, 5.573, 19.316], [10.048, 9.134, 20.467], [2.314, 9.155, 22.748], [3.931, 4.266, 20.102], [6.263, 7.49, 20.945], [0.833, 8.992, 18.416], [9.107, 3.797, 20.13], [7.94, 4.884, 13.288], [6.275, 3.87, 20.983], [7.135, 5.556, 19.116], [4.192, 0.221, 14.593], [5.09, 2.352, 20.412], [1.201, 0.405, 23.037], [9.038, 2.156, 24.138], [10.333, 3.91, 24.507], [10.287, 2.162, 22.552], [9.04, 0.348, 20.253], [7.893, 7.405, 24.562], [1.202, 7.405, 23.034], [9.038, 9.155, 24.137], [2.642, 7.404, 24.56], [10.286, 9.164, 22.551], [10.286, 5.664, 22.551], [5.135, 9.048, 20.305], [2.413, 2.459, 14.998], [1.102, 3.525, 21.02], [9.146, 4.41, 15.535], [2.314, 5.654, 22.748], [2.12, 0.446, 18.942], [6.452, 7.405, 23.036], [3.241, 9.379, 19.581], [6.451, 0.404, 23.036], [7.114, 4.54, 15.718], [7.565, 5.654, 22.75], [10.333, 7.41, 24.507], [6.103, 9.386, 18.545], [3.787, 2.154, 24.138], [5.037, 2.161, 22.554], [5.082, 3.909, 24.509], [5.083, 0.407, 24.508], [5.036, 5.664, 22.553], [5.692, 9.922, 13.101], [6.441, 3.047, 14.25], [2.375, 0.45, 14.463], [3.064, 4.682, 12.699], [9.32, 1.112, 15.664], [4.47, 4.495, 15.031], [9.446, 9.397, 15.591], [4.956, 5.224, 17.628], [2.29, 6.93, 17.222], [2.354, 3.77, 17.211], [9.737, 7.004, 17.387], [2.725, 1.894, 12.235], [0.571, 0.697, 14.359], [6.821, 8.245, 12.2], [4.043, 7.03, 19.816], [5.957, 1.924, 15.902], [7.297, 6.462, 12.545], [1.692, 8.92, 15.404], [6.096, 0.518, 17.324], [0.483, 7.908, 16.439], [6.101, 2.513, 18.592], [3.765, 9.229, 12.522], [1.146, 6.151, 13.265], [0.042, 2.894, 16.1], [8.524, 2.657, 14.579], [8.867, 4.524, 17.491]]}, "run_times": ["melt and quench of 2 cells with the learned potential PET-MAD, 64 runs (170 atoms): 2,720 to 5,560 s each on 4 vCPUs (AMD EPYC, Intel Xeon).", "r²SCAN relaxation, 128 runs (170 atoms): 458 to 3,159 s each on 16 vCPUs (AMD EPYC, Intel Xeon).", "HSE06 single point, 4 runs (170 atoms): 828 to 1,350 s each on 16 vCPUs (AMD EPYC, Intel Xeon)."]}